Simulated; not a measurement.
{"formula": "Ca4Al6O12(SO4)", "space_group": "I-43m", "property": "effective masses", "method": {"name": "r²SCAN without spin–orbit coupling or phonons, as the bare bands' conductivity masses, averaged over each edge's carriers at 300 K", "program": "The DFT code and BoltzTraP2 26.3.1", "known_error": "We have no test on bands as narrow as its holes', whose masses depend strongly on the functional, and whose real carriers often hop as small polarons, while in our tests the electrons' masses of 12 semiconductors were 8% off HSE06's."}, "notes": ["The distance to the next band is the least at one k-point, among the states within 0.1 eV of the edge.", "The remaining notes are on the crystal's structure and ground state.", "The gap in r²SCAN is typically 20 to 30% too narrow, by our tests."], "values": {"electron_mass_mₑ": 0.52, "electron_density_of_states_mass_mₑ": 0.51, "effective_density_of_conduction_states_at_300_K_per_cm3": 9.1e+18, "conduction_bottom_at": "Γ", "distance_to_the_next_conduction_band_eV": 1.89, "hole_mass_mₑ": 3.1, "hole_density_of_states_mass_mₑ": 3.0, "effective_density_of_valence_states_at_300_K_per_cm3": 1.3e+20, "valence_top_at": "Γ", "distance_to_the_next_valence_band_eV": 0.17}, "structure": {"cell": {"a": 9.328}, "sites": [["Ca", "8c", 0.2644, 0.2644, 0.2644], ["Al", "12d", 0.25, 0.5, 0], ["S", "2a", 0, 0, 0], ["O", "8c", 0.4082, 0.4082, 0.4082], ["O", "24g", 0.157, 0.157, 0.4627]], "relaxed_in": "r²SCAN", "starting_structure": "a calculated one from the Materials Project"}, "ground_state": {"method": "r²SCAN", "program": "dft", "energy_above_hull_meV_per_atom": 53, "magnetic_order": "none"}, "notes_on_the_results": {"notes": ["The remaining notes are on the crystal's structure and ground state.", "Another structure of this formula, one from the Materials Project in space group Aem2, lies 43 meV per atom below the crystal."]}, "run_times": {"this_property": ["r²SCAN single point with band energies, 2 runs (27 atoms, 3×3×3 k-mesh): 10 s (bands at 2 k-points) and 33 s (bands at 10 k-points) on 4 vCPUs (Intel Xeon).", "r²SCAN single point with band energies, 4 runs (27 atoms, 3×3×3 k-mesh): from 11 s (bands at 55 k-points) to 76 s (bands at 320 k-points) on 16 vCPUs, summing to 2.5 min.", "BoltzTraP2, band interpolation and Boltzmann transport (27 atoms, 8 bands, 80 irreducible k-points): 6 s on 4 vCPUs (AMD EPYC).", "Together these used 42 vCPU-minutes."]}}